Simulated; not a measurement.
{"formula": "Y2CuSn4", "space_group": "Amm2", "property": "plasma frequency and Fermi velocity", "method": {"name": "r²SCAN", "program": "The DFT code and BoltzTraP2 26.3.1", "known_error": "In our tests on 28 metals, its plasma frequencies missed the measured ones by 13% in the median and were mostly too high, most of all in the magnets Fe and FeSn, at 1.7 and 2.6 times the measured."}, "notes": ["BoltzTraP2 interpolated the bands from 1368 irreducible k-points. The sums over the Fermi surface are at 300 K, without spin–orbit coupling. The plasma frequency is Drude's, unscreened. All electrons are taken to have one mean free path λ, which isn't calculated. Correlations that make electrons heavier are left out.", "The remaining notes are on the crystal's structure and ground state.", "r²SCAN puts grey tin, the reference for Sn, about 0.1 eV per atom too far below white tin, the metal (against the real difference in Mehl et al., arXiv:2010.07168). So a metal's formation energy can be about 0.1 eV too high for each Sn atom, as our fit to measured intermetallics also finds, with a wide scatter. That changes its energy above the hull only where elemental Sn is a competing phase."], "values": {"plasma_frequency_eV": 3.64, "rms_fermi_velocity_1e5_m_per_s": 6.66, "resistivity_times_mean_free_path_1e-16_ohm_m2": 27.0, "lowest_plasma_frequency_eV": 2.4, "highest_plasma_frequency_eV": 4.18, "resistivity_times_mean_free_path_along_best_axis_1e-16_ohm_m2": 21.4, "resistivity_times_mean_free_path_along_worst_axis_1e-16_ohm_m2": 52.0}, "structure": {"cell": {"a": 4.342, "b": 4.353, "c": 18.091}, "sites": [["Y", "2a", 0, 0, 0], ["Y", "2b", 0.5, 0, 0.2129], ["Cu", "2a", 0, 0, 0.7813], ["Sn", "2a", 0, 0, 0.364], ["Sn", "2a", 0, 0, 0.645], ["Sn", "2b", 0.5, 0, 0.5426], ["Sn", "2b", 0.5, 0, 0.8629]], "relaxed_in": "r²SCAN", "starting_structure": "a guess, made by putting other elements into another crystal's structure, and relaxing or resizing it with learned potentials"}, "ground_state": {"method": "r²SCAN", "program": "dft", "energy_above_hull_meV_per_atom": 50, "magnetic_order": "none"}, "notes_on_the_results": {"notes": ["The plasma frequency is 4.18 eV along a, 4.07 along b and 2.40 along c, with a root mean square of 3.64. On their own k-mesh, these sums have 0.28 states per eV and atom at the Fermi level.", "The resistivity times λ is 21.4 × 10⁻¹⁶ Ω m² along a, 22.2 along b and 52.0 along c, with a harmonic mean of 27.0."]}, "run_times": {"this_property": ["r²SCAN single point with band energies (7 atoms, 270 k-points, bands at 88 k-points): 20 s on 4 vCPUs (AMD EPYC).", "r²SCAN single point with band energies, 6 runs (7 atoms, 270 k-points): from 10 s (bands at 216 k-points) to 47 s (bands at 1,368 k-points) on 16 vCPUs, summing to 2.1 min.", "BoltzTraP2, band interpolation and Boltzmann transport, 4 runs (7 atoms, 4 bands): from 4 s (88 irreducible k-points) to 13 s (1,368 irreducible k-points) on 4 vCPUs (AMD EPYC), summing to 27 s.", "Together these used 36 vCPU-minutes."]}}